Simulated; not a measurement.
{"material": "amorphous Zn₀.₆Si₀.₄O₁.₄ on GaN", "family": "amorphous insulators on GaN and silicon carbide", "design": {"channel": "GaN", "host": "Zn", "guest": "Si", "share": 0.4, "nitrogen": 0}, "what": "band alignment of amorphous Zn₀.₆Si₀.₄O₁.₄ on GaN(0001)", "method": "The line-up is the mean of 10 stacks in r²SCAN, and the insulator's edges are the median of 6 vibrating cells in dielectric-dependent PBE0. All were quenched with the learned potential PET-MAD. The channel's edges are HSE06's, with spin–orbit coupling. The code is our DFT code, but for the channel's lattice and spin–orbit shift and the permittivity, which are VASP's. The interfaces are abrupt, with no interlayer. A stack has a gap if r²SCAN gives it over 0.3 eV at its one k-point. The others are averaged in, and the barriers are unsound if they are the majority. The optical permittivity is from r²SCAN in VASP.", "check_against_measurements": {"summary": "Barriers for holes were compared with 18 photoemission values from three groups, mostly of simple oxides on GaN. A change of insulator within one group's values was 0.63 eV off, against 1.03 eV for predicting no change, but among the metal oxides alone it was hardly better than predicting no change. Barriers for electrons failed the same check (1.6 eV off, no better than no change), and oxynitrides, the interface's own dipole and the other properties are unchecked.", "properties": {"barrier for holes": {"bar": "missed, with an error in a change of 0.63 eV, where 0.5 was allowed and predicting no change gives 1.03", "least_change_taken_as_resolved": "0.65 eV"}}, "failed": {"barrier for electrons": "an error in a change of 1.63 eV, against a bar of 0.50 and 1.60 for predicting no change"}}, "known_limit": "Against 12 measured cases on GaN and SiC, ten of this method's conduction edges were within about 0.8 eV, as often high as low. MgO's was about 3 eV too low, and that of an oxide of Al and Ti 1.5 eV too high. So a change in the barrier for electrons between insulators was no better than predicting none.", "caveats": ["By our own rule, a cell is partly crystallised if its cations' strongest Bragg peak is over half a perfect crystal's. Glassy ones have 0.15 to 0.4 of it, and some lie between.", "The hybrid's gaps of these glasses can miss those of real films by about 2 eV either way. Silica's is 9.9 eV against a measured 8.9 (Afanas'ev and Stesmans, 2000), and MgO's barriers on GaN are 2.3 eV for holes and 0.1 for electrons, against a measured 1.2 and 2.8 (Supardan and colleagues, 2019)."], "against_photoemission": "This very pair wasn't compared. In the check's ZnO on GaN, the barrier for holes is 0.71 eV below one group's measured value. This design may miss by another amount.", "percent_of_stacks_with_a_gap": 100.0, "channel_gap_ev": 3.154, "values": {"electron_barrier_ev": 1.515, "hole_barrier_ev": 1.221, "insulator_gap_ev": 5.89, "density_g_cm3": 3.671, "optical_permittivity": 2.754}, "standard_errors_of_sampling": {"electron_barrier_ev": 0.098, "hole_barrier_ev": 0.138, "insulator_gap_ev": 0.115, "density_g_cm3": 0.053, "optical_permittivity": 0.028}, "partly_crystallised_but_counted_with_the_rest": {"stacks": "0 of 10", "cells_of_the_glass": "0 of 6"}, "definitions": "The barrier for holes is the channel's valence edge less the insulator's, and that for electrons is the insulator's conduction edge less the channel's. By our own rule, the glass's valence edge passes over one filled level for every 20 anions, which in oxides usually puts it 0.2 to 0.7 eV under the highest, and with nitrogen can put it further. Its conduction edge passes over up to as many empty levels that are spread over fewer than ten atoms.", "run_times": ["r²SCAN and HSE06 on the channel's crystal in our DFT code (4 atoms): 11 s on 16 vCPUs (Intel Xeon).", "melt, quench and vibrations of the glass with PET-MAD, 6 runs (127 atoms): 2,845 to 3,026 s each on 4 vCPUs (AMD EPYC).", "r²SCAN relaxation of the glass in our DFT code, 6 runs (127 atoms): 466 to 552 s each on 16 vCPUs (AMD EPYC, Intel Xeon).", "levels of the glass in our DFT code, once with HSE06 and twice with dielectric-dependent PBE0, 6 runs (127 atoms): 373 to 699 s each on 16 vCPUs (AMD EPYC).", "melt and quench of the insulator on the channel with PET-MAD, 10 runs (309 atoms): 1,038 to 3,419 s each on 16 vCPUs (AMD EPYC, Intel Xeon).", "r²SCAN relaxation of the stack in our DFT code, 10 runs (399 atoms): 291 to 876 s each on 16 vCPUs (AMD EPYC, Intel Xeon)."]}